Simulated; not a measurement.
{"formula": "BaB6", "space_group": "Pm-3m", "property": "the elastic constants, and the bulk, shear and Young's moduli", "method": {"name": "small strains, starting from the crystal as relaxed in r²SCAN+rVV10", "program": "our DFT code", "run_in": "r²SCAN+rVV10", "as_run": ["Our DFT code strained the relaxed crystal, in r²SCAN+rVV10."], "in_general": "The cell is strained slightly along each independent direction, its atoms are relaxed, and the elastic constants are read from the stresses, in the ground state's own method and magnetic order. The moduli are Hill's means for a dense polycrystal at 0 K. They say how a perfect crystal gives at first, and nothing of when it yields or breaks. Our DFT code, VASP or ABINIT gives the forces and stresses, and our own scripts fit the constants to them. Outside our DFT code they also relax the atoms, and they correct VASP's stress for its cutoff."}, "notes": ["Our DFT code strained the relaxed crystal, in r²SCAN+rVV10."], "values": {"bulk_modulus_in_GPa": 152, "shear_modulus_in_GPa": 141, "Young's_modulus_in_GPa": 323}, "structure": {"cell": {"a": 4.26}, "sites": [["Ba", "1a", 0, 0, 0], ["B", "6f", 0.2054, 0.5, 0.5]], "relaxed_in": "r²SCAN+rVV10", "starting_structure": "a measured one from the Crystallography Open Database"}, "notes_on_the_results": {"notes": ["Elastic constants in GPa (atoms relaxed under strains of about 1%): C₁₁ = 402, C₁₂ = 26.5, C₄₄ = 116.", "A polycrystal, by Hill's mean: bulk modulus 152 GPa, shear modulus 141 GPa, Young's modulus 323 GPa, Poisson's ratio 0.15."]}, "run_times": {"this_calculation": ["Our DFT code, r²SCAN+rVV10 relaxation in a fixed cell for the elastic constants, 2 runs (7 atoms, 16×16×16 k-mesh): 17 s (3 steps) and 19 s (4 steps) on 16 vCPUs (AMD EPYC)."]}}